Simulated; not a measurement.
{"formula": "Ga2Si2O7", "space_group": "P2_1/c", "property": "point defect", "of": {"defect": "V on Ga's site"}, "method": {"name": "r²SCAN supercell at one k-point, searched from several starting structures in PBEsol, relaxed in VASP, given its energies by single points in our DFT code, corrected for its size, and set against HSE06's band edges", "program": "VASP 6.6.1 for the supercells' structures, with our DFT code for their energies, our DFT code for the band edges and the permittivity, and pydefect 0.10.1 for the correction", "known_error": "Twenty-nine levels of Ti to Cu, nearly all in tetrahedral semiconductors, were 0.2 eV from measured ones on average, but both in gaps of over 3.5 eV were 0.8 too high; formation energies were 0.5 eV off for Schottky and Frenkel pairs, nearly all in halides, and a like calculation of neutral oxygen vacancies was 0.8 eV off. All those tests but the oxygen vacancies' had VASP's energies for the supercells, and not our DFT code's. The cells weren't relaxed again in our DFT code, which would usually change the energies only slightly. A capture's relaxation and emission peak are more sensitive to that."}, "notes": ["Charges from +2 to −2 were calculated, in a supercell of 88 atoms whose images lie 9.9 Å apart. There, at one mean-value k-point, away from Γ, VASP relaxed 26 defect structures with PBEsol, and then, with r²SCAN, the best at each charge that the defect held. A relaxation stops, often at its first step in the second functional, once it is predicted to gain under 4 meV more in the first or 8 meV in the second, and that gain is counted. One that runs out of steps may have up to 50 meV left. The size correction (after Kumagai and Oba) uses a static permittivity of 6.6 to 10.4 by axis.", "Where V has a partly filled d or f shell, its levels are less sure, since r²SCAN misplaces such a shell.", "The remaining notes are on the crystal's structure and ground state.", "The gap in r²SCAN is typically 20 to 30% too narrow, by our tests."], "caution": "Some of these results are doubtful; see the notes after them.", "values": {"host_band_gap_eV": 5.83, "stable_charges": [2, 1, 0, -1], "transition_levels": [{"charges": "+2/+1", "above_valence_band_eV": 1.05, "below_conduction_band_eV": 4.78}, {"charges": "+1/0", "above_valence_band_eV": 3.0, "below_conduction_band_eV": 2.83}, {"charges": "0/-1", "above_valence_band_eV": 5.25, "below_conduction_band_eV": 0.58}], "formation_energy_with_fermi_level_at_valence_band_top_eV": {"+2": -3.79, "+1": -2.74, "0": 0.26, "-1": 5.51}, "formation_energy_with_fermi_level_in_mid_gap_eV": 0.17, "growth_for_these_energies": {"favours_the_defect": "most", "chemical_potentials_from_elements_at_0_K_eV": {"V": -2.1, "Ga": -0.68}, "in_equilibrium_with": ["the phases into which the crystal would decompose, in its place", "solid Ga₂O₃ from the Materials Project", "solid V₂O₃ from the Materials Project"]}, "unpaired_electrons": {"+2": 0, "+1": 1, "0": 2, "-1": 3}, "capture_of_a_carrier": {"charge_before": 0, "captures": "hole", "zero_phonon_line_eV": 3.0, "relaxation_energy_eV": 1.08, "mean_phonon_energy_meV": 95, "huang_rhys_factor": 11.3, "classical_barrier_to_nonradiative_capture_eV": 0.86, "emission_peak_if_radiative_eV": 1.93, "emission_width_at_300_K_eV": 0.77}}, "structure": {"cell": {"a": 4.74, "b": 9.414, "c": 5.525, "beta": 102.31}, "sites": [["Ga", "4e", 0.3486, 0.1823, 0.6462], ["Si", "4e", 0.152, 0.6014, 0.3321], ["O", "2a", 0, 0, 0], ["O", "4e", 0.1029, 0.2091, 0.3102], ["O", "4e", 0.2991, 0.5085, 0.1506], ["O", "4e", 0.4044, 0.7018, 0.502]], "relaxed_in": "r²SCAN", "starting_structure": "a calculated one from the Alexandria database"}, "ground_state": {"method": "r²SCAN", "program": "our DFT code", "energy_above_hull_meV_per_atom": 32, "magnetic_order": "none"}, "notes_on_the_results": {"notes": ["Aligned by the mean electrostatic potential, HSE06's valence-band top lies 0.87 eV below r²SCAN's, and its conduction-band bottom 0.35 eV above r²SCAN's, whose gap is 4.61 eV with the supercell's settings. Unless it is said below, a deep level stays put while those edges move, so its depth changes by that edge's shift.", "The formation energies and levels are from single points in our DFT code with r²SCAN, at the same k-point, on the structures that VASP relaxed: the perfect cell's and the defect's at charges of +2, +1, 0 and −1. The elements' energies are our DFT code's too, as the chemical potentials are. The structures, the spins, the orbitals that decide which states count and the relaxation that follows a capture are VASP's. So are r²SCAN's own gap and band edges above, and the energy by which the perfect crystal traps a carrier, which therefore compares only roughly with the energies here. Any other structure's energy is VASP's, plus the two codes' difference at the nearest of those charges.", "At a charge of +2, it has 5 O at 1.73 to 1.98 Å, where Ga had 5 O at 1.81 to 2.05 Å. At a charge of +1, with one unpaired electron and 88% of the atoms' spin on one V, it has 5 O at 1.75 to 2.01 Å, where Ga had 5 O at 1.81 to 2.05 Å. At a charge of 0, with two unpaired electrons and 95% of the atoms' spin on one V, it has 5 O at 1.87 to 2.09 Å, where Ga had 5 O at 1.81 to 2.05 Å. At a charge of −1, with three unpaired electrons and 97% of the atoms' spin on one V, it has 5 O at 2.01 to 2.17 Å, where Ga had 5 O at 1.81 to 2.05 Å, and lies 0.3 Å off the site.", "These energies put the crystal 32 meV per atom above its competing phases of other formulas, so it is taken as level with them, which narrows the chemical potentials' range or fixes them.", "At a charge of 0 the defect can capture a hole from the valence-band top, which frees 3.00 eV. The atoms then move, by 1.5 amu^½ Å in mass-weighted distance, and give 1.08 eV to phonons, so the emission peaks at 1.93 eV. Of that relaxation, 0.40 eV is the correction for the cell's size, mostly for the ions' polarisation beyond it. The motion and its forces are only those within the cell. By the forces that set off that motion, the phonons' mean energy is 95 meV, and so the Huang–Rhys factor is 11. That makes the band 0.75 eV wide at half its height in the cold, and 0.77 eV at 300 K. The two states' parabolas cross 0.86 eV up, which is the classical barrier to capture without light. Any error in HSE06's gap passes into these energies. Stiff modes rule the phonons' mean energy, so the Huang–Rhys factor is a lower bound. This isn't the light of a transition within V's own d or f shells, which wasn't calculated. The hole is taken from its band's edge, though by this method it first traps itself in this crystal, by 1.10 eV, which would lower the zero-phonon line by as much. In our tests in GaN, this method's emission peaks were 0.15 to 0.9 eV too low.", "O₂ is taken as no richer than at 1000 K and 1 bar, and all else is at 0 K. With the Fermi level less than 2.74 eV above the valence-band top, or less than 0.32 eV below the conduction-band bottom, its energy is below zero, so it would form until it had pushed the Fermi level back.", "By this method, the last hole at a charge of +2 is bound hardly more deeply, if at all, than one that traps itself in the perfect crystal, which gains 1.10 eV with its self-interaction avoided. So it may belong or pass to the host, and that charge may not be stable. Only the nearest neighbours are listed, so longer bonds may be left out. HSE06 often makes so wide a gap too narrow, by a few tenths of an eV or, in the widest, by over 2 eV, so levels may lie further from one edge or both than is given, and one just inside the true gap may be missed. The edges' error also passes into the formation energies of charged states, and of those with a shallow or localised carrier.", "The remaining notes are on the crystal's structure and ground state.", "Learned potentials relaxed some other structures of this formula and put them higher, and DFT didn't calculate them, so one may still be lower."]}, "run_times": {"this_property": ["Our DFT code, r²SCAN single point (22 atoms, 40 k-points): 8 s on 4 vCPUs (Intel Xeon 6975P-C).", "Our DFT code, HSE06 single point with band energies (22 atoms, 24 k-points, bands at 3 k-points): 76 s on 16 vCPUs (AMD EPYC).", "Our DFT code, r²SCAN single point with band energies (22 atoms, 90 k-points, bands at 4 k-points): 5 s on 16 vCPUs (AMD EPYC).", "Our DFT code, r²SCAN DFPT Γ-point phonons, permittivity and Born charges with their ground state (22 atoms, 40 k-points, further k-points of its own for the field's response): 28 s on 16 vCPUs (AMD EPYC).", "pydefect, finite-size charge corrections, 26 runs: 2 to 3 s each on 4 vCPUs (AMD EPYC), summing to 69 s.", "Our DFT code, r²SCAN single point, 5 runs (88 atoms, 1 k-point): from 50 s to 99 s (spin-polarised, charged cell) on 4 vCPUs (Intel Xeon), summing to 6.2 min.", "Its runs, timed or not, include those on the perfect crystal, and any on an element, but not those behind its hull of competing phases."]}}